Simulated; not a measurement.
{"series": "Wet etching of Si(OH)₃–CH(SiH₃)₂, with 3 further water molecules", "what_changes": "the etchant", "about": "These values are gathered from the members' own records, and the series may have further members that aren't given here. A pair of members is compared in the methods that have both. The methods disagree on it if two put it in opposite orders, each by more than any stated margin, and it's otherwise too close to tell if one is within that margin. Signs are counted likewise. A percentage is null where the mean size is within the margin. Agreement between methods doesn't show that they're right.", "quantities": [{"quantity": "the free-energy barrier at 25 °C, in kJ/mol, as the largest rise from the separate reactants, their complex or an intermediate", "methods_and_checks": ["Each cluster is a free molecule, whose name gives the bond that breaks after a dash, or as atoms 1 and 2 of its SMILES, and one step's rate isn't a film's etch rate. The functionals' values are def2-TZVPD single points by PySCF 2.15.1, in SMD water unless another continuum is named, on B3LYP-D4's structures, which a learned potential proposed, and with B3LYP-D4's vibrations. Any CCSD(T) is Psi4 1.11's DLPNO, with MP2's correction to the basis limit and ωB97M-V's solvation. The separate reactants are the cluster alone, and the etchant with its waters, each at 1 mol/L but for water, which is pure. Every method's barrier is along the path whose top is the lowest found by ωB97M-V, though it may start from a minimum beside that path, and every method's highest free energy is on that same path, which needn't be the lowest by the other methods. These calculations missed their check against measurements. ωB97M-V's barriers are 13 kJ/mol (17%) off on average for molecules in water, and order 49 of 53 clearly different pairs rightly, but its differences are about as far off as the measured ones are large. Against films' etch rates it's 27 kJ/mol (30%) off for Si, Ge and their compounds, and 44 (54%) too low for metals' oxides. It orders only 24 of 35 clear pairs of films rightly, and wrongly makes nitride faster than silica in dilute HF, and Ge slower than Si in H₂O₂.", {"for": ["OH⁻", "H₃O⁺ (hydrolysis)"], "about": "Water's own path also runs in such a bath, so a barrier above water's doesn't mean that this etchant slows the step."}, {"for": ["H₃O⁺ (hydrolysis)"], "about": "H₃O⁺ has to stay beside the bond, and one of its own few waters attacks, so its barrier is probably higher than in a bath. "}], "members": [{"member": "water", "note": "Associative.", "ωB97M-V": 152.9, "PBE0-D3(BJ)": 145.5, "r²SCAN-D4": 138.5, "LC-ωPBE-D3(BJ)": 161.8, "ωB97M-V in C-PCM": 166.2}, {"member": "OH⁻", "note": "Associative.", "ωB97M-V": 75.1, "PBE0-D3(BJ)": 80.8, "r²SCAN-D4": 77.4, "LC-ωPBE-D3(BJ)": 87.6, "ωB97M-V in C-PCM": 71.1}, {"member": "H₃O⁺ (hydrolysis)", "note": "Dissociative.", "PBE0-D3(BJ)": 167.4, "r²SCAN-D4": 161.4, "LC-ωPBE-D3(BJ)": 179.5, "ωB97M-V in C-PCM": 173.9}, {"member": "HF", "note": "Associative.", "ωB97M-V": 134.8, "PBE0-D3(BJ)": 129.2, "r²SCAN-D4": 121.8, "LC-ωPBE-D3(BJ)": 147.7, "ωB97M-V in C-PCM": 145.3}, {"member": "F⁻", "note": "Associative.", "ωB97M-V": 107.0, "PBE0-D3(BJ)": 106.2, "r²SCAN-D4": 96.7, "LC-ωPBE-D3(BJ)": 126.4, "ωB97M-V in C-PCM": 96.4}, {"member": "HF₂⁻", "note": "Associative.", "ωB97M-V": 127.8, "PBE0-D3(BJ)": 123.5, "r²SCAN-D4": 110.5, "LC-ωPBE-D3(BJ)": 146.6, "ωB97M-V in C-PCM": 120.4}]}, {"quantity": "the path's highest free energy above the separate reactants at 25 °C, in kJ/mol", "methods_and_checks": ["Each cluster is a free molecule, whose name gives the bond that breaks after a dash, or as atoms 1 and 2 of its SMILES, and one step's rate isn't a film's etch rate. The functionals' values are def2-TZVPD single points by PySCF 2.15.1, in SMD water unless another continuum is named, on B3LYP-D4's structures, which a learned potential proposed, and with B3LYP-D4's vibrations. Any CCSD(T) is Psi4 1.11's DLPNO, with MP2's correction to the basis limit and ωB97M-V's solvation. The separate reactants are the cluster alone, and the etchant with its waters, each at 1 mol/L but for water, which is pure. Every method's barrier is along the path whose top is the lowest found by ωB97M-V, though it may start from a minimum beside that path, and every method's highest free energy is on that same path, which needn't be the lowest by the other methods. These calculations missed their check against measurements. ωB97M-V's barriers are 13 kJ/mol (17%) off on average for molecules in water, and order 49 of 53 clearly different pairs rightly, but its differences are about as far off as the measured ones are large. Against films' etch rates it's 27 kJ/mol (30%) off for Si, Ge and their compounds, and 44 (54%) too low for metals' oxides. It orders only 24 of 35 clear pairs of films rightly, and wrongly makes nitride faster than silica in dilute HF, and Ge slower than Si in H₂O₂.", {"for": ["OH⁻", "H₃O⁺ (hydrolysis)"], "about": "Water's own path also runs in such a bath, so a barrier above water's doesn't mean that this etchant slows the step."}, {"for": ["H₃O⁺ (hydrolysis)"], "about": "H₃O⁺ has to stay beside the bond, and one of its own few waters attacks, so its barrier is probably higher than in a bath. "}], "members": [{"member": "water", "ωB97M-V": 152.9, "PBE0-D3(BJ)": 145.5, "r²SCAN-D4": 138.5, "LC-ωPBE-D3(BJ)": 161.8, "ωB97M-V in C-PCM": 166.2}, {"member": "OH⁻", "ωB97M-V": 63.8, "PBE0-D3(BJ)": 66.2, "r²SCAN-D4": 59.2, "LC-ωPBE-D3(BJ)": 80.8, "ωB97M-V in C-PCM": 56.3}, {"member": "H₃O⁺ (hydrolysis)", "PBE0-D3(BJ)": 167.4, "r²SCAN-D4": 161.4, "LC-ωPBE-D3(BJ)": 179.5, "ωB97M-V in C-PCM": 173.9}, {"member": "HF", "ωB97M-V": 134.8, "PBE0-D3(BJ)": 129.2, "r²SCAN-D4": 121.8, "LC-ωPBE-D3(BJ)": 147.7, "ωB97M-V in C-PCM": 145.3}, {"member": "F⁻", "ωB97M-V": 107.0, "PBE0-D3(BJ)": 106.2, "r²SCAN-D4": 96.7, "LC-ωPBE-D3(BJ)": 126.4, "ωB97M-V in C-PCM": 96.4}, {"member": "HF₂⁻", "ωB97M-V": 127.8, "PBE0-D3(BJ)": 123.5, "r²SCAN-D4": 110.5, "LC-ωPBE-D3(BJ)": 146.6, "ωB97M-V in C-PCM": 120.4}]}, {"quantity": "the free energy of the whole reaction with the neutral reagent, between separate molecules with no explicit water at 25 °C, in kJ/mol", "methods_and_checks": ["Each cluster is a free molecule, whose name gives the bond that breaks after a dash, or as atoms 1 and 2 of its SMILES, and one step's rate isn't a film's etch rate. The functionals' values are def2-TZVPD single points by PySCF 2.15.1, in SMD water unless another continuum is named, on B3LYP-D4's structures, which a learned potential proposed, and with B3LYP-D4's vibrations. Any CCSD(T) is Psi4 1.11's DLPNO, with MP2's correction to the basis limit and ωB97M-V's solvation. The separate reactants are the cluster alone, and the etchant with its waters, each at 1 mol/L but for water, which is pure.", "Against eight measured equilibria, ωB97M-V's net reactions are 28 kJ/mol (109%) too favourable for the four in which HF replaces a borate's OH, and 6 (47%) off on average for the rest.", {"for": ["HF"], "about": "Against the NBS tables (Wagman et al., J. Phys. Chem. Ref. Data 11, Suppl. 2, 1982), ωB97M-V in SMD hydrates a lone HF 14 kJ/mol (43%) too weakly, and a water 4 kJ/mol (16%) too strongly, which by itself makes the side with HF too high."}], "members": [{"member": "water", "ωB97M-V": -91.8, "PBE0-D3(BJ)": -86.5, "r²SCAN-D4": -96.9, "LC-ωPBE-D3(BJ)": -83.7, "CCSD(T)": -92.4, "ωB97M-V in C-PCM": -95.3}, {"member": "HF", "ωB97M-V": -125.9, "PBE0-D3(BJ)": -119.3, "r²SCAN-D4": -133.1, "LC-ωPBE-D3(BJ)": -116.8, "CCSD(T)": -127.6, "ωB97M-V in C-PCM": -127.1}], "agreement": {"margin": 4.0, "all methods": {"on_each_member's_sign": {"agree": 2, "disagree": 0}, "on_each_pair's_order": {"agree": 1, "disagree": 0}}, "PBE0-D3(BJ) against ωB97M-V": {"on_each_member's_sign": {"agree": 2, "disagree": 0}, "on_each_pair's_order": {"agree": 1, "disagree": 0}, "mean_difference": 5.95, "mean_absolute_difference_as_percent_of_the_mean_size": 5.5, "mean_absolute_difference_in_changes_between_members_as_percent_of_their_mean_size": 3.8}, "r²SCAN-D4 against ωB97M-V": {"on_each_member's_sign": {"agree": 2, "disagree": 0}, "on_each_pair's_order": {"agree": 1, "disagree": 0}, "mean_difference": -6.15, "mean_absolute_difference_as_percent_of_the_mean_size": 5.6, "mean_absolute_difference_in_changes_between_members_as_percent_of_their_mean_size": 6.2}, "LC-ωPBE-D3(BJ) against ωB97M-V": {"on_each_member's_sign": {"agree": 2, "disagree": 0}, "on_each_pair's_order": {"agree": 1, "disagree": 0}, "mean_difference": 8.6, "mean_absolute_difference_as_percent_of_the_mean_size": 7.9, "mean_absolute_difference_in_changes_between_members_as_percent_of_their_mean_size": 2.9}, "CCSD(T) against ωB97M-V": {"on_each_member's_sign": {"agree": 2, "disagree": 0}, "on_each_pair's_order": {"agree": 1, "disagree": 0}, "mean_difference": -1.15, "mean_absolute_difference_as_percent_of_the_mean_size": 1.1, "mean_absolute_difference_in_changes_between_members_as_percent_of_their_mean_size": 3.2}, "ωB97M-V in C-PCM against ωB97M-V": {"on_each_member's_sign": {"agree": 2, "disagree": 0}, "on_each_pair's_order": {"agree": 1, "disagree": 0}, "mean_difference": -2.35, "mean_absolute_difference_as_percent_of_the_mean_size": 2.2, "mean_absolute_difference_in_changes_between_members_as_percent_of_their_mean_size": 6.7}}}]}